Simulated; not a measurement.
{"formula": "Cs2PtF6", "space_group": "Fm-3m", "property": "relaxed structure and formation energy", "method": {"name": "r²SCAN", "program": "our DFT code", "known_error": "On oxides and halides in our tests, it missed measured formation enthalpies by 0.07 eV per atom and volumes by 1% on average. Its competing phases and elements may have used one too. Put on one zero, their energies agreed within 0.13 meV per atom in nine of ten, but about one magnetic run in fifty ended in another state."}, "notes": ["A learned potential took the relaxation's first steps, and DFT finished it. No distortion of lower symmetry was looked for, except any that an order of spins or orbitals brings, so the crystal may be unstable against one.", "The values with spin–orbit coupling rest on a further run, with no atom moved. All the others leave it out. In our tests on six compounds, our DFT code and VASP differed by 0.01 eV per atom on average in the coupling's effect on the formation energy.", "The hull is built from a list of measured and predicted phases of these elements, in the same method. Most of those were relaxed by a learned potential and then loosely by DFT, which in a few left the potential's cell as it was.", "In our tests the cohesive energies of 22 transition metals missed by 0.4 eV per atom on average, and a compound carries its elements' errors in proportion.", "The formation energy is relative to bcc Cs, fcc Pt and F₂ molecules.", "In our tests on compounds of Rh, Ir, Pd, Pt or Au with oxygen or a halogen, the gap in r²SCAN was typically 30 to 50% narrower than HSE06's, which may itself be too wide.", "With spin–orbit coupling a gap in r²SCAN is usually too narrow, so it needn't be nearer the real one than the gap without."], "structure": {"cell": {"a": 9.033}, "sites": [["Cs", "8c", 0.25, 0.25, 0.25], ["Pt", "4a", 0, 0, 0], ["F", "24e", 0.2157, 0, 0]], "relaxed_in": "r²SCAN", "before_relaxation": {"source": "a calculated one from the Materials Project", "space_group": "Fm-3m", "cell": {"a": 8.986}, "sites": [["Cs", "8c", 0.25, 0.25, 0.25], ["Pt", "4a", 0, 0, 0], ["F", "24e", 0.2178, 0, 0]]}}, "values": {"formation_energy_eV_per_atom": -2.404, "energy_above_hull_meV_per_atom": 0, "cohesive_energy_eV_per_atom": 3.77, "band_gap_eV": 3.35, "gap_is_direct": false, "least_direct_gap_eV": 3.36, "density_g_per_cm3": 5.18, "volume_Å3_per_atom": 20.47, "magnetic_order": "none", "formation_energy_with_spin_orbit_eV_per_atom": -2.419, "band_gap_with_spin_orbit_eV": 3.06, "least_direct_gap_with_spin_orbit_eV": 3.06, "dimensions_of_bonding": 3, "is_polar": false, "nearest_neighbours_Å": {"Pt–F": 1.95, "Cs–F": 3.21}, "neighbours": {"Cs": "12 F at 3.21 Å [CsF₁₂ cuboctahedron]", "Pt": "6 F at 1.95 Å [PtF₆ octahedron]", "F": "1 Pt at 1.95 Å and 4 Cs at 3.21 Å"}, "shortest_distances_of_other_pairs_Å": {"Cs–Pt": 3.91}, "lowest_mixture_of_other_formulas": [{"formula": "Cs3PtF7", "space_group": "P4/mbm", "share_of_atoms": 0.611, "formation_energy_eV_per_atom": -2.489, "structure_is_by_analogy": true}, {"formula": "CsPtF5", "space_group": "P2_12_12_1", "share_of_atoms": 0.389, "formation_energy_eV_per_atom": -2.091, "structure_is_by_analogy": true}], "energy_above_that_mixture_meV_per_atom": -70}, "notes_on_the_results": {"notes": ["Another structure of this formula, one from the Materials Project in space group P-3m1, is level with the crystal, and its volume is about 8% smaller.", "The relaxed crystal is itself among the listed phases, one from the Materials Project, and the Materials Project or the COD lists a sample in its space group.", "No moments survive from a start with parallel spins.", "The band gap is indirect, from Γ to X. The least direct gap lies at X."]}, "run_times": {"relaxation_and_ground_state": ["Our DFT code, r²SCAN single point, 3 runs (9 atoms): from 6 s (3×3×3 k-mesh) to 8 s (6×6×6 k-mesh) on 4 vCPUs (AMD EPYC), summing to 21 s.", "Our DFT code, r²SCAN relaxation (9 atoms, 4×4×4 k-mesh, 5 steps): 8 s on 4 vCPUs (AMD EPYC).", "Our DFT code, r²SCAN single point with band energies, 3 runs (9 atoms, 4×4×4 k-mesh): from 8 s (bands at 11 k-points) to 9 s (bands at 12 k-points) on 4 vCPUs (AMD EPYC), summing to 26 s.", "Our DFT code, r²SCAN+SOC single point with band energies (9 atoms, 3×3×3 k-mesh, bands at 8 k-points): 12 s on 4 vCPUs (AMD EPYC).", "Our DFT code, r²SCAN+SOC single point with band energies (9 atoms, 3×3×3 k-mesh, with a search for the band edges over many further k-points): 8 s on 16 vCPUs (AMD EPYC).", "Together these used 6.6 vCPU-minutes."]}}